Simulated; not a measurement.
{"formula": "MgGa2O4", "space_group": "P4_122", "property": "point defect", "of": {"defect": "Mg on Ga's site", "site": ["Ga", "4b", 0.5, 0.2427, 0]}, "method": {"name": "DD-RSH-CAM supercell at one k-point, with the atoms held where r²SCAN left them after a search in PBEsol, and corrected for its size", "program": "VASP 6.6.1, with our DFT code for the band gap and the permittivities, and pydefect 0.10.1 for the correction"}, "notes": ["Charges from +1 to −1 were calculated, in a supercell of 112 atoms whose images lie 11.7 Å apart. There, at one mean-value k-point, away from Γ, VASP relaxed eleven defect structures with PBEsol, and then, with r²SCAN, the best at each charge that the defect held. A relaxation stops, often at its first step in the second functional, once it is predicted to gain under 4 meV more in the first or 8 meV in the second, and that gain is counted. One that runs out of steps may have up to 50 meV left. The size correction (after Kumagai and Oba) uses a static permittivity of 9.5 to 9.6 by axis. Of two sites it is on the one that is lowest at a charge of −1, by 0.13 eV in PBEsol. Its other charges were started only there, and on another site its levels may differ.", "VASP then ran DD-RSH-CAM on four of the defect's structures and on the perfect cell, with the atoms held. Those are the states that were stable in r²SCAN or might become so, and the hybrid hasn't tested any other charge. The valence-band top is the perfect cell's highest level, moved by r²SCAN's step from its k-point to the true top, and the gap of 6.4 eV is DD-RSH-CAM's by our DFT code. DD-RSH-CAM's share of exact exchange falls from 100% at short range to 28% at long range, which is the inverse of the crystal's electronic permittivity, and is half way between at 0.3 Å.", "This Mg has no valence electron left to give once the defect's charge is −1, so at +1 the further holes are on the host's atoms. Only the nearest neighbours are listed, so longer bonds may be left out.", "In our tests on nine oxides of Zn, Cd or main-group metals, DD-RSH-CAM's gap was always wider than the measured one, by 0.7 eV on average. So this gap may be too wide, and levels may lie nearer one edge or both than is given.", "The remaining notes are on the crystal's structure and ground state.", "The gap in r²SCAN is typically 20 to 30% too narrow, by our tests."], "caution": "Some of these results are doubtful; see the notes after them.", "values": {"host_band_gap_eV": 6.37, "stable_charges": [1, -1], "further_charges_may_be_stable": true, "transition_levels": [{"charges": "+1/-1", "above_valence_band_eV": 2.0, "below_conduction_band_eV": 4.36}]}, "structure": {"cell": {"a": 5.849, "c": 8.264}, "sites": [["Mg", "4a", 0, 0.2448, 0], ["Ga", "4b", 0.5, 0.2427, 0], ["Ga", "4c", 0.2533, 0.2533, 0.375], ["O", "8d", 0.0106, 0.2579, 0.751], ["O", "8d", 0.258, 0.4865, 0.9899]], "relaxed_in": "r²SCAN", "starting_structure": "a calculated one from the Open Quantum Materials Database"}, "ground_state": {"method": "r²SCAN", "program": "our DFT code", "energy_above_hull_meV_per_atom": 0, "magnetic_order": "none"}, "notes_on_the_results": {"notes": ["As the Fermi level rises through the gap, the defect's charge goes from +1 to −1. (+1/−1) lies 2.00 eV above the valence-band top and 4.36 eV below the conduction-band bottom. It takes more than one electron at once, but there the charge 0 lies 0.05 eV higher, so near that a negative U isn't shown.", "Counting from the valence-band top, the study from r²SCAN's energies, in HSE06's gap of 4.8 eV, has (+1/0) unsettled at 0.02 eV; (0/−1) at 1.44 eV. That puts (0/−1) 3.32 eV below HSE06's conduction-band bottom. That study's energy at a charge of 0 isn't plain r²SCAN's, whose self-interaction tends to spread a carrier. The trapped hole's energy is taken from its orbital, as calculated in the same structure without that carrier.", "At a charge of −1, it has 6 O at 2.02 to 2.07 Å, where Ga had 6 O at 1.96 to 2.01 Å. At a charge of +1, it has 6 O at 1.93 to 2.07 Å, where Ga had 6 O at 1.96 to 2.01 Å, and lies 0.3 Å off the site, and 2 O atoms have moved 0.7 Å off their sites, and two O have formed a bond of 1.52 Å.", "At a charge of +1, DD-RSH-CAM leaves a force of 0.9 eV/Å, net of any in the perfect cell, on an atom, so that state might gain up to some tenths of an eV by relaxing. With self-interaction taken out, the study in r²SCAN traps a hole 1.44 eV from the valence-band top, at a charge of 0. Methods can differ by half an eV or more on such a carrier, even on one structure."], "on_the_method": {"known_error": "This sort of defect wasn't checked systematically, but donors' levels deeper than 0.1 eV were 0.4 eV from measured ones on average, and anion vacancies' 0.2 eV."}}, "run_times": {"this_property": ["Our DFT code, r²SCAN DFPT permittivity and Born charges with their ground state (28 atoms, 36 k-points, further k-points of its own for the field's response): 19 s on 16 vCPUs (AMD EPYC).", "Our DFT code, RPA@r²SCAN dielectric matrix at one q-point with its ground state (28 atoms, 2 k-points, 1,180 empty bands, 150 eV screening cutoff): 25 s on 16 vCPUs (AMD EPYC).", "Our DFT code, DD-RSH-CAM single point (28 atoms, 32 k-points): 80 s on 16 vCPUs (Intel Xeon).", "Our DFT code, r²SCAN single point (28 atoms, 36 k-points): 18 s on 4 vCPUs (AMD EPYC).", "Our DFT code, HSE06 single point (28 atoms, 32 k-points): 75 s on 16 vCPUs (AMD EPYC).", "Our DFT code, r²SCAN single point with band energies (28 atoms, 64 k-points, bands at 4 k-points): 19 s on 4 vCPUs (Intel Xeon).", "Our DFT code, r²SCAN DFPT Γ-point phonons, permittivity and Born charges with their ground state (28 atoms, 36 k-points, further k-points of its own for the field's response): 76 s on 16 vCPUs (AMD EPYC).", "pydefect, finite-size charge corrections, 20 runs: 2 to 4 s each on 4 vCPUs (AMD EPYC), summing to 47 s.", "Its runs, timed or not, include those on the perfect crystal, and the semilocal search for the defect's structures."]}}